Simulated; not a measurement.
{"formula": "BaRu2Ga3", "space_group": "Cmcm", "property": "relaxed structure and formation energy", "method": {"name": "r²SCAN", "program": "dft", "known_error": "On alloys and other crystals with few anions or none in our tests, it missed measured formation enthalpies by 0.05 eV per atom and volumes by 1.5% on average. Its competing phases and elements may have used any of our builds. Put on one zero, their energies agreed within 0.13 meV per atom in nine of ten, but about one magnetic run in fifty ended in another state."}, "notes": ["A learned potential took the relaxation's first steps, and DFT finished it. No distortion of lower symmetry was looked for, except any that an order of spins or orbitals brings, so the crystal may be unstable against one.", "The hull is built from a list of measured and predicted phases of these elements, in the same method. Most of those were relaxed by a learned potential and then loosely by DFT, which in a few left the potential's cell as it was.", "In our tests the cohesive energies of 22 transition metals missed by 0.4 eV per atom on average, and a compound carries its elements' errors in proportion.", "The states at the Fermi level are averaged over about 0.1 eV.", "A label such as Ga1 counts that element's sites, in the structure's order.", "The formation energy is relative to bcc Ba, hcp Ru and α-Ga.", "Our list of phases has no other structure of this formula, so none was compared."], "caution": "Some of these results are doubtful; see the notes after them.", "structure": {"cell": {"a": 10.654, "b": 7.816, "c": 5.667}, "sites": [["Ba", "4c", 0, 0.1491, 0.25], ["Ru", "8e", 0.3072, 0, 0], ["Ga", "4c", 0, 0.5639, 0.25], ["Ga", "8g", 0.2061, 0.7731, 0.25]], "relaxed_in": "r²SCAN", "before_relaxation": {"source": "a calculated one from the Alexandria database", "space_group": "Cmcm", "cell": {"a": 10.693, "b": 7.822, "c": 5.802}, "sites": [["Ba", "4c", 0, 0.1481, 0.25], ["Ru", "8e", 0.3082, 0, 0], ["Ga", "4c", 0, 0.5615, 0.25], ["Ga", "8g", 0.2069, 0.7742, 0.25]]}}, "values": {"formation_energy_eV_per_atom": -0.404, "energy_above_hull_meV_per_atom": 37, "cohesive_energy_eV_per_atom": 4.26, "band_gap_eV": 0.0, "states_at_fermi_level_per_eV_per_atom": 0.54, "unenhanced_sommerfeld_coefficient_mJ_per_K2_per_mol_of_atoms": 1.28, "density_g_per_cm3": 7.72, "volume_Å3_per_atom": 19.66, "magnetic_order": "antiferromagnetic", "kind_of_order_is_decided_in_this_method": false, "net_moment_μB_per_formula_unit": 0.0, "dimensions_of_bonding": 3, "is_polar": false, "nearest_neighbours_Å": {"Ru–Ga": 2.51, "Ba–Ga": 3.24}, "neighbours": {"Ba": "11 Ga at 3.24 to 3.67 Å, 2 Ba at 3.67 Å and 8 Ru (4 at 3.71 and 4 at 3.75 Å)", "Ru": "6 Ga (2 at 2.51, 2 at 2.55 and 2 at 2.57 Å), 2 Ru at 2.83 Å and 4 Ba (2 at 3.71 and 2 at 3.75 Å)", "Ga1": "4 Ru at 2.55 Å, 4 Ga (2 at 2.74 and 2 at 3.00 Å) and 3 Ba (1 at 3.24 and 2 at 3.61 Å)", "Ga2": "4 Ru (2 at 2.51 and 2 at 2.57 Å), 3 Ga (1 at 2.74 and 2 at 3.01 Å) and 4 Ba (1 at 3.28, 2 at 3.64 and 1 at 3.67 Å)"}, "lowest_mixture_of_other_formulas": [{"formula": "BaRuGa3", "space_group": "Pm-3m", "share_of_atoms": 0.833, "formation_energy_eV_per_atom": -0.529, "structure_is_from": "Alexandria"}, {"formula": "Ru", "share_of_atoms": 0.167}], "energy_above_that_mixture_meV_per_atom": 37}, "notes_on_the_results": {"notes": ["The magnetic order is undecided, since the lowest states are too close to rank with confidence. Only some starts reach its moments, and DFT often gives such a metal moments that the real one lacks, so this one's may not be real."]}, "run_times": {"relaxation_and_ground_state": ["The learned potential PET-MAD, first guess at the structure, which DFT may not use (12 atoms): 10 s on 4 vCPUs (Intel Xeon).", "r²SCAN single point, 10 runs (12 atoms): from 11 s (144 k-points, light settings) to 1.9 min (144 k-points, spin-polarised, light settings) on 4 vCPUs, summing to 5.5 min.", "r²SCAN single point, 16 runs: from 10 s (12 atoms, 420 k-points) to 44 s (24 atoms, 96 k-points, spin-polarised, light settings) on 16 vCPUs, summing to 5.7 min.", "r²SCAN relaxation, 3 runs (12 atoms, spin-polarised): from 29 s (180 k-points, 5 steps) to 2.1 min (420 k-points, 9 steps) on 16 vCPUs (AMD EPYC), summing to 3.1 min.", "r²SCAN single point with band energies (12 atoms, 420 k-points, bands at 171 k-points, spin-polarised): 1.7 min on 16 vCPUs (AMD EPYC).", "Together these used 3.2 vCPU-hours."]}}